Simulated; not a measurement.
{"formula": "RbFeRu2O8", "space_group": "C2/m", "property": "magnetic ordering temperature, exchange couplings and magnons", "method": {"name": "r²SCAN linear response, with a classical Monte Carlo", "program": "The DFT code and UppASD 6.0.2", "known_error": "On insulators it came within a fifth of the measured ordering temperature for 10 of 16 in our first test, but within a quarter for only 3 of 11 in a second, where it gave 0.5 to 5 times the measured one."}, "notes": ["These values belong to the calculated collinear order, which may well not be the real one, and another order would have others.", "The spins are turned slightly, with all the electrons free to relax, and the energy is mapped on E = −Σ J e·e over pairs of unit vectors, so a positive J favours parallel spins.", "The response is on a k-mesh of 100 points, with 252 empty bands and a smearing of 0.05 eV.", "Moments on 4d and 5d elements, here Ru, often shrink when they're turned far, which this model leaves out. Of the insulators on which we first tested this response against measurement, only one had such spins.", "The response leaves out the U with which the crystal was relaxed.", "The Curie–Weiss temperature is much rougher than an ordering temperature, and can have the wrong sign where couplings compete.", "A coupling's neighbours are the number of such pairs that an atom of its first site has, on average.", "For Cr, Mn, Fe and Ni, r²SCAN's couplings are about 1.1 to 1.7 times too strong (judging by Alaei et al., arXiv:2504.15764). Classical spins order too low, which partly hides that in the temperature.", "An element's sites are numbered as they come in the structure.", "The remaining notes are on the crystal's structure and ground state.", "r²SCAN+U can choose the wrong magnetic order, or give one to a crystal that really has none."], "caution": "Some of these results are doubtful; see the notes after them.", "structure": {"cell": {"a": 8.431, "b": 5.732, "c": 8.147, "beta": 97.92}, "sites": [["Rb", "2a", 0, 0, 0], ["Fe", "2c", 0, 0, 0.5], ["Ru", "4i", 0.3892, 0, 0.7016], ["O", "4i", 0.2344, 0, 0.5299], ["O", "4i", 0.3201, 0, 0.891], ["O", "8j", -0.0038, 0.244, 0.3201]], "relaxed_in": "r²SCAN+U (U = 2.5 eV on Fe)", "starting_structure": "a calculated one from the Alexandria database"}, "values": {"neel_temperature_K": 388, "mean_field_temperature_K": 771, "curie_weiss_temperature_K": -346, "model_keeps_the_order": true, "magnon_bandwidth_meV": 192, "mean_spins_with_what_they_induce_μB": {"Fe": 4.1, "Ru": 1.55}, "chief_couplings": [{"pair": "Fe–Ru", "distance_Å": 3.46, "neighbours": 2, "spins": "opposed", "J_meV": -41.2}, {"pair": "Fe–Ru", "distance_Å": 3.49, "neighbours": 4, "spins": "opposed", "J_meV": -37.0}, {"pair": "Ru–Ru", "distance_Å": 4.0, "neighbours": 1, "spins": "parallel", "J_meV": 1.5}, {"pair": "Ru–Ru", "distance_Å": 4.73, "neighbours": 2, "spins": "parallel", "J_meV": 3.0}, {"pair": "Ru–Ru", "distance_Å": 4.96, "neighbours": 1, "spins": "opposed", "J_meV": -0.35}, {"pair": "Ru–Ru", "distance_Å": 6.92, "neighbours": 1, "spins": "parallel", "J_meV": 3.8}, {"pair": "Ru–Ru", "distance_Å": 6.99, "neighbours": 2, "spins": "parallel", "J_meV": 2.5}, {"pair": "Fe–Fe", "distance_Å": 5.1, "neighbours": 4, "spins": "parallel", "J_meV": 10.9}, {"pair": "Fe–Fe", "distance_Å": 5.73, "neighbours": 2, "spins": "parallel", "J_meV": 6.2}]}, "ground_state": {"method": "r²SCAN+U", "program": "dft", "energy_above_hull_meV_per_atom": 91, "magnetic_order": "antiferromagnetic", "kind_of_order_is_decided_in_this_method": false}, "notes_on_the_results": {"notes": ["In this calculation it is an insulator, with a gap of 0.40 eV. That is judged on a k-mesh, between whose points so narrow a gap may close. The moments on O1 (0.11 μB) and O2 (0.16 μB) count as induced, and not as spins.", "All of one atom's couplings add up to: Fe +288, Ru +128 meV. In such a sum each counts as positive where it favours this order. The model fades them out between 7 and 14 Å, and each sum is of the faded ones, though the chief couplings are given whole. In the model, parallel spins lie 154 meV per spin above this order, with the structure held.", "In the model this order is stable against every small turn, so no spiral, canting or other order lies lower.", "In one direction its order has next to no stiffness, since its layers or chains are hardly coupled or since couplings cancel, and a lone layer or chain of such spins never quite orders. So the Monte Carlo's figure is only an estimate: the temperature at which the order spreads across the finite sample that was simulated, or across one of its layers. Whether and where the real crystal orders would depend on its anisotropy and on quantum fluctuations, which are left out.", "The magnons are from linear spin-wave theory without anisotropy, and a softer mode lies below the long waves, so no speed is given for them.", "With the same couplings, quantum spins that all had one S would have mean-field and Curie–Weiss temperatures (S + 1)/S times as large as these classical ones. But the model's moments differ in size, and if the real spins do too, no such factor holds.", "The remaining notes are on the crystal's structure and ground state.", "The magnetic order is undecided, since the lowest states are too close to rank with confidence.", "The gap depends on the order: in r²SCAN+U and on the same k-points, another state, with a net moment of 1.0 μB per formula unit, has a gap that is 0.06 eV narrower.", "The crystal has moments on Ru, which has no U, and in our tests on such compounds the gap in r²SCAN+U was typically a third of HSE06's.", "The ground state leaves out spin–orbit coupling, which is strong on Ru, and can change or remove the moments, and with them the order and any gap."]}, "run_times": {"this_property": ["r²SCAN single point (24 atoms, 48 k-points, spin-polarised, light settings): 11 s on 16 vCPUs (Intel Xeon).", "r²SCAN single point with exchange couplings (24 atoms, 100 k-points, spin-polarised): 41 min on 16 vCPUs (Intel Xeon).", "UppASD, classical Heisenberg Monte Carlo temperature scan with the model's ground state and spin waves (6 spins and 530 couplings per cell, supercells of some thousands of spins): 32 s on 16 vCPUs (Intel Xeon).", "Together these used 11 vCPU-hours."]}}